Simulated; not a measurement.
{"formula": "CaWO4", "space_group": "I4_1/a", "property": "point defect", "of": {"defect": "Cl on O's site"}, "method": {"name": "r²SCAN supercell at one k-point, searched from several starting structures in PBEsol, relaxed in VASP, given its energies by single points in our DFT code, corrected for its size, and set against HSE06's band edges", "program": "VASP 6.6.1 for the supercells' structures, with our DFT code for their energies, our DFT code for the band edges and the permittivity, and pydefect 0.10.1 for the correction", "known_error": "Twenty donors' levels were 0.15 eV from measured ones on average, but the seven deeper than 0.1 eV were 0.4 off and the worst 1.4; formation energies were 0.5 eV off for Schottky and Frenkel pairs, nearly all in halides, and a like calculation of neutral oxygen vacancies was 0.8 eV off. All those tests but the oxygen vacancies' had VASP's energies for the supercells, and not our DFT code's. The cells weren't relaxed again in our DFT code, which would usually change the energies only slightly. A capture's relaxation and emission peak are more sensitive to that."}, "notes": ["Charges from +1 to −1 were calculated, in a supercell of 60 atoms whose images lie 10.0 Å apart. There, at one mean-value k-point, away from Γ, VASP relaxed eight defect structures with PBEsol, and then, with r²SCAN, the best at each charge that the defect held. A relaxation stops, often at its first step in the second functional, once it is predicted to gain under 4 meV more in the first or 8 meV in the second, and that gain is counted. One that runs out of steps may have up to 50 meV left. The size correction (after Kumagai and Oba) uses a static permittivity of 9.3 to 10.9 by axis.", "Only the nearest neighbours are listed, so longer bonds may be left out. In such a compound of W, HSE06's gap may be too wide as well as too narrow, and the levels' depths err with it. The edges' error also passes into the formation energies of charged states, and of those with a shallow or localised carrier.", "The remaining notes are on the crystal's structure and ground state.", "In a wide-gap oxide of Ti, V, Nb, Ta, Mo or W, the gap in r²SCAN is typically 0 to 15% below the measured edge of absorption, by our tests."], "caution": "Some of these results are doubtful; see the notes after them.", "values": {"host_band_gap_eV": 5.69, "stable_charges": [1, 0], "further_charges_may_be_stable": true, "transition_levels": [{"charges": "+1/0", "above_valence_band_eV": 3.87, "below_conduction_band_eV": 1.81}], "formation_energy_with_fermi_level_at_valence_band_top_eV": {"+1": -1.5, "0": 2.37}, "formation_energy_with_fermi_level_in_mid_gap_eV": 1.34, "growth_for_these_energies": {"favours_the_defect": "most", "chemical_potentials_from_elements_at_0_K_eV": {"Cl": -1.76, "O": -3.12}, "in_equilibrium_with": ["solid CaCl₂ from the Materials Project", "solid WO₂ from the Materials Project"]}, "unpaired_electrons": {"+1": 0, "0": 1}, "capture_of_a_carrier": {"charge_before": 0, "captures": "hole", "zero_phonon_line_eV": 3.87, "relaxation_energy_eV": null, "mean_phonon_energy_meV": null, "huang_rhys_factor": null, "classical_barrier_to_nonradiative_capture_eV": null, "emission_peak_if_radiative_eV": null, "emission_width_at_300_K_eV": null}}, "structure": {"origin_choice": 2, "cell": {"a": 5.243, "c": 11.342}, "sites": [["Ca", "4a", 0, 0.25, 0.125], ["W", "4b", 0, 0.25, 0.625], ["O", "16f", 0.1533, 0.0086, 0.711]], "relaxed_in": "r²SCAN", "starting_structure": "a measured one from the Crystallography Open Database"}, "ground_state": {"method": "r²SCAN", "program": "our DFT code", "energy_above_hull_meV_per_atom": 0, "magnetic_order": "none"}, "notes_on_the_results": {"notes": ["Aligned by the mean electrostatic potential, HSE06's valence-band top lies 0.70 eV below r²SCAN's, and its conduction-band bottom 0.45 eV above r²SCAN's, whose gap is 4.53 eV with the supercell's settings. These values leave out spin–orbit coupling, which narrows the ground state's gap by 0.04 eV. Unless it is said below, a deep level stays put while those edges move, so its depth changes by that edge's shift.", "The formation energies and levels are from single points in our DFT code with r²SCAN, at the same k-point, on the structures that VASP relaxed: the perfect cell's and the defect's at charges of +1, 0 and −1. The elements' energies are our DFT code's too, as the chemical potentials are. The structures, the spins, the orbitals that decide which states count and the relaxation that follows a capture are VASP's. So are r²SCAN's own gap and band edges above, and the energy by which the perfect crystal traps a carrier, which therefore compares only roughly with the energies here.", "It isn't clear whether one of its orbitals shifts with a band edge from r²SCAN to HSE06, which leaves its acceptor level (between 5.14 and 5.69 eV above the valence-band top) unsettled.", "At a charge of +1, it has 1 W at 2.32 Å, 2 Ca at 2.70 Å and 1 O at 2.82 Å, where O had 1 W at 1.79 Å, 2 Ca at 2.44 to 2.47 Å and 1 O at 2.77 Å. At a charge of 0, with one unpaired electron and 80% of the atoms' spin on one W, it has 1 W at 2.34 Å, 2 Ca at 2.68 Å and 1 O at 2.83 Å, where O had 1 W at 1.79 Å, 2 Ca at 2.44 to 2.47 Å and 1 O at 2.77 Å.", "At a charge of 0 the defect can capture a hole from the valence-band top, which frees 3.87 eV. The energy that the atoms then give to phonons is too sensitive to the small forces that were left on the initial structure, so it isn't given, and nor is what follows from it. Any error in HSE06's gap passes into these energies. The hole is taken from its band's edge, though by this method it first traps itself in this crystal, by 0.45 eV, which would lower the zero-phonon line by as much.", "At a charge of −1 the extra electrons spread widely from each of the search's usual starting structures that settled in PBEsol, whose conduction band lies too low. So three distorted starting structures were relaxed again at a k-point where that band lies 0.13 eV higher. None gave a settled structure with those electrons localised in the gap. A DX centre isn't ruled out.", "These numbers aren't settled, and are only for information. With the Fermi level at the valence-band top, the formation energy came out at 8.41 eV at a charge of −1.", "Cl₂ and O₂ are taken as no richer than at 1000 K and 1 bar, and all else is at 0 K. With the Fermi level less than 1.50 eV above the valence-band top its energy is below zero, so it would form until it had pushed the Fermi level back.", "The remaining notes are on the crystal's structure and ground state.", "An estimate puts this formula's other structure higher. It rests on a stored DFT result in our DFT code's r²SCAN+rVV10, shifted by a fit to the scale of our DFT code's r²SCAN. Only the shift depends on a structure that a learned potential relaxed."]}, "run_times": {"this_property": ["Our DFT code, r²SCAN single point, 5 runs: from 6 s (12 atoms, 75 k-points) to 34 s (60 atoms, 1 k-point, spin-polarised) on 4 vCPUs, summing to 80 s.", "Our DFT code, HSE06 single point with band energies (12 atoms, 32 k-points, bands at 1 k-point): 16 s on 16 vCPUs (AMD EPYC).", "Our DFT code, r²SCAN single point with band energies (12 atoms, 128 k-points, bands at 4 k-points): 9 s on 4 vCPUs (AMD EPYC).", "Our DFT code, r²SCAN DFPT Γ-point phonons, permittivity and Born charges with their ground state (12 atoms, 75 k-points, further k-points of its own for the field's response): 15 s on 16 vCPUs (AMD EPYC).", "pydefect, finite-size charge corrections, 9 runs: 2 to 3 s each on 4 vCPUs, summing to 19 s.", "Its runs, timed or not, include those on the perfect crystal, and any on an element, but not those behind its hull of competing phases."]}}